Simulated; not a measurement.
{"formula": "NiS", "space_group": "P6_3/mmc", "property": "the elastic constants, and the bulk, shear and Young's moduli", "method": {"name": "small strains, starting from the crystal as relaxed in r²SCAN+D4", "program": "our DFT code", "run_in": "r²SCAN+D4", "as_run": ["Our DFT code strained the relaxed crystal, in r²SCAN+D4."], "in_general": "The cell is strained slightly along each independent direction, its atoms are relaxed, and the elastic constants are read from the stresses, in the ground state's own method and magnetic order. The moduli are Hill's means for a dense polycrystal at 0 K. They say how a perfect crystal gives at first, and nothing of when it yields or breaks. Our DFT code, VASP or ABINIT gives the forces and stresses, and our own scripts fit the constants to them. Outside our DFT code they also relax the atoms, and they correct VASP's stress for its cutoff."}, "notes": ["Our DFT code strained the relaxed crystal, in r²SCAN+D4."], "structure": {"cell": {"a": 3.451, "c": 5.379}, "sites": [["Ni", "2a", 0, 0, 0], ["S", "2c", "1/3", "2/3", 0.25]], "relaxed_in": "r²SCAN+D4", "starting_structure": "a measured one from the Crystallography Open Database"}, "values": {"bulk_modulus_in_GPa": 118, "shear_modulus_in_GPa": 53, "Young's_modulus_in_GPa": 138}, "notes_on_the_results": {"notes": ["Elastic constants in GPa (atoms relaxed under strains of about 1%, x along a and y in the plane of a and b): C₁₁ = 199, C₁₂ = 82.9, C₁₃ = 77.8, C₃₃ = 192, C₄₄ = 45.2.", "A polycrystal, by Hill's mean: bulk modulus 118 GPa, shear modulus 52.7 GPa, Young's modulus 138 GPa, Poisson's ratio 0.31.", "A scan of these strained cells with the program dftd4 found no sharp step in D4."]}, "run_times": {"this_calculation": ["Our DFT code, r²SCAN+D4 relaxation in a fixed cell for the elastic constants, 5 runs (4 atoms, 1,152 k-points, spin-polarised): from 4 s to 12 s (both of those: 1 step) on 16 vCPUs, summing to 45 s.", "dftd4, D4 dispersion coefficients under strain (4 atoms): 1 s on 4 vCPUs (AMD EPYC).", "Together these used 12 vCPU-minutes."]}}